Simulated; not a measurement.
{"formula": "Na5Nd4Si4O16F", "space_group": "I-4", "property": "point defect", "of": {"defect": "P on Si's site"}, "method": {"name": "r²SCAN supercell at one k-point, searched from several starting structures in PBEsol, corrected for its size, and set against HSE06's band edges", "program": "VASP 6.6.1, with our DFT code for the band edges and the permittivity, and pydefect 0.10.1 for the correction"}, "notes": ["Charges from +1 to −1 were calculated, in a supercell of 90 atoms whose images lie 11.8 Å apart. There, at one mean-value k-point, away from Γ, VASP relaxed twelve defect structures with PBEsol, and then, with r²SCAN, the best at each charge that the defect held. A relaxation stops, often at its first step in the second functional, once it is predicted to gain under 4 meV more in the first or 8 meV in the second, and that gain is counted. One that runs out of steps may have up to 50 meV left. The size correction (after Kumagai and Oba) uses a static permittivity of 10.3 to 16.3 by axis.", "Aligned by the mean electrostatic potential, HSE06's valence-band top lies 0.79 eV below r²SCAN's, and its conduction-band bottom 0.16 eV above r²SCAN's, whose gap is 5.38 eV with the supercell's settings. The 4f electrons of Nd are held in the core, so any band edge, level or trapping that they would bring is left out. Unless it is said below, a deep level stays put while those edges move, so its depth changes by that edge's shift.", "The remaining notes are on the crystal's structure and ground state.", "Nd is calculated as trivalent, with its 4f electrons held in the core, so their moment and levels are left out. Its PAW file is pslibrary's, regenerated with an added f projector that was set by agreement with VASP.", "The gap in r²SCAN is usually too narrow, but the 4f levels that are left out, above all Pr's and Tb's, can really lie inside a wide gap, and make the real one narrower still."], "caution": "Some of these results are doubtful; see the notes after them.", "values": {"host_band_gap_eV": 6.32, "stable_charges": null, "transition_levels": [{"charges": "+1/0", "above_valence_band_eV": null, "below_conduction_band_eV": null}, {"charges": "0/-1", "above_valence_band_eV": null, "below_conduction_band_eV": null}], "formation_energy_with_fermi_level_at_valence_band_top_eV": {"+1": -3.75, "0": null, "-1": 7.29}, "formation_energy_with_fermi_level_in_mid_gap_eV": -0.58, "growth_for_these_energies": {"favours_the_defect": "most", "chemical_potentials_from_elements_at_0_K_eV": {"P": -0.2, "Si": -1.68}, "in_equilibrium_with": ["solid NaF from the Materials Project", "solid Na₃P₇ (structure by analogy)", "solid NdP from the Materials Project", "solid Na₃PO₄ from the Materials Project", "solid NaNd₉Si₆O₂₆ from the Materials Project"]}, "unpaired_electrons": {"+1": 0, "0": 1, "-1": 0}}, "structure": {"cell": {"a": 11.922, "c": 5.483}, "sites": [["Na", "2a", 0, 0, 0], ["Na", "8g", 0.0887, 0.3944, 0.4849], ["Nd", "8g", 0.1171, 0.8159, 0.4788], ["Si", "8g", 0.1016, 0.2476, 0.9905], ["O", "8g", 0.0362, 0.2155, 0.7396], ["O", "8g", 0.0464, 0.184, 0.2231], ["O", "8g", 0.106, 0.3835, 0.0293], ["O", "8g", 0.2021, 0.7697, 0.0532], ["F", "2b", 0, 0, 0.5]], "relaxed_in": "r²SCAN", "starting_structure": "a calculated one from the Materials Project"}, "ground_state": {"method": "r²SCAN", "program": "our DFT code", "energy_above_hull_meV_per_atom": 0, "magnetic_order_without_4f_moments": "none"}, "notes_on_the_results": {"notes": ["At a charge of +1, it has 4 O at 1.54 Å, where Si had 4 O at 1.63 Å. At a charge of −1, it has 3 O at 1.55 to 1.62 Å, where Si had 4 O at 1.63 Å (of which 1 O is now 2.75 Å away), and lies 0.5 Å off the site, and 2 O atoms have moved 0.7 to 0.9 Å off their sites. At a charge of 0 the defect has the localised electron. 28% of its orbital is on one P, with 53% in all on two O nearby. The P's 4 bonds to O, of 1.54 Å, lengthen by between 0.05 and 0.15 Å. The P moves 0.27 Å relative to those neighbours.", "The following capture's numbers are only for information, and aren't settled, since the energy of one of its two charges isn't. At a charge of 0 the defect can capture a hole from the valence-band top, which frees 5.47 eV. The atoms then move, by 4.0 amu^½ Å in mass-weighted distance, and give 3.52 eV to phonons, so the emission peaks at 1.95 eV. Of that relaxation, 0.47 eV is the correction for the cell's size, mostly for the ions' polarisation beyond it. The motion and its forces are only those within the cell. By the forces that set off that motion, the phonons' mean energy is 60 meV, and so the Huang–Rhys factor is 59. That makes the band 1.08 eV wide at half its height in the cold, and 1.19 eV at 300 K. The two states' parabolas cross 0.27 eV up, which is the classical barrier to capture without light. Any error in HSE06's gap passes into these energies.", "At a charge of 0 the electron is loosely trapped. In our tests such ones came out up to 1.1 eV deeper than in HSE06, so that charge's energy and levels aren't settled.", "These numbers aren't settled, and are only for information. The charges that came out stable are +1, 0 and −1. With the Fermi level at the valence-band top, the formation energy came out at 1.73 eV at a charge of 0. A localised carrier's energy is from an orbital of the distorted cell without it, and moves with its band edge from r²SCAN to HSE06. Counted from the valence-band top, the runs put the level (+1/0) at 5.47 eV and the level (0/−1) at 5.56 eV.", "F₂ and O₂ are taken as no richer than at 1000 K and 1 bar, and all else is at 0 K. With the Fermi level less than 3.75 eV above the valence-band top its energy is below zero, so it would form until it had pushed the Fermi level back.", "Only the nearest neighbours are listed, so longer bonds may be left out. HSE06 often makes so wide a gap too narrow, by a few tenths of an eV or, in the widest, by over 2 eV, so levels may lie further from one edge or both than is given, and one just inside the true gap may be missed. The edges' error also passes into the formation energies of charged states, and of those with a shallow or localised carrier."], "on_the_method": {"known_error": "Twenty donors' levels were 0.15 eV from measured ones on average, but the seven deeper than 0.1 eV were 0.4 off and the worst 1.4; formation energies were 0.5 eV off for Schottky and Frenkel pairs, nearly all in halides, and a like calculation of neutral oxygen vacancies was 0.8 eV off."}}, "run_times": {"this_property": ["Our DFT code, r²SCAN single point (30 atoms, 24 k-points): 17 s on 4 vCPUs (AMD EPYC).", "Our DFT code, HSE06 single point with band energies (30 atoms, 24 k-points, bands at 1 k-point): 2.0 min on 16 vCPUs (AMD EPYC).", "Our DFT code, r²SCAN single point with band energies (30 atoms, 81 k-points, bands at 4 k-points): 13 s on 16 vCPUs (AMD EPYC).", "Our DFT code, r²SCAN DFPT Γ-point phonons, permittivity and Born charges with their ground state (30 atoms, 24 k-points): 16 min on 16 vCPUs (AMD EPYC).", "pydefect, finite-size charge corrections, 18 runs: 2 to 3 s each on 4 vCPUs (AMD EPYC), summing to 44 s.", "Its runs, timed or not, include those on the perfect crystal, and any on an element, but not those behind its hull of competing phases."]}}